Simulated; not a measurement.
{"formula": "CeFe2SiC", "space_group": "Cmcm", "property": "relaxed structure and formation energy", "method": {"name": "r²SCAN", "program": "dft", "known_error": "On magnetic metals in our tests, it missed measured formation enthalpies by 0.08 eV per atom and volumes by 2% on average. Its competing phases and elements may have used any of our builds. Put on one zero, their energies agreed within 0.13 meV per atom in nine of ten, but about one magnetic run in fifty ended in another state."}, "notes": ["A learned potential took the relaxation's first steps, and DFT finished it. No distortion of lower symmetry was looked for, except any that an order of spins or orbitals brings, so the crystal may be unstable against one.", "The hull is built from a list of measured and predicted phases of these elements, in the same method. Most of those were relaxed by a learned potential and then loosely by DFT, which in a few left the potential's cell as it was.", "In our tests the cohesive energies of 22 transition metals missed by 0.4 eV per atom on average, and a compound carries its elements' errors in proportion.", "Our list of phases has no other structure of this formula, so none was compared.", "r²SCAN leaves the 4f electron of trivalent Ce at the Fermi level, which can make an insulator a metal. A partly filled 4f shell has several states in r²SCAN, and a calculation can end in one that is up to 0.1 eV per atom above the lowest. r²SCAN puts the magnetic metals Cr, Fe and Co too low in energy beside many of their compounds, so one that has been made can seem unstable, most of all where that element is among its competing phases. In our tests, the formation energies of CoSb, Co₂P, Zr₂Co, HfCo₂, FeGe, FeSi and Cr₃Si lay about 0.1 to 0.2 eV per atom above measured ones, but those of Pt's alloys with Cr or Fe (CrPt₃, FePt, FePt₃ and Fe₃Pt) lay about as far below.", "r²SCAN can give a metal moments that are too large, or that the real one lacks, and can choose the wrong order."], "caution": "Some of these results are doubtful; see the notes after them.", "structure": {"cell": {"a": 3.695, "b": 10.866, "c": 7.089}, "sites": [["Ce", "4c", 0, 0.4543, 0.25], ["Fe", "8f", 0, 0.167, 0.0555], ["Si", "4c", 0, 0.7317, 0.25], ["C", "4a", 0, 0, 0]], "relaxed_in": "r²SCAN", "before_relaxation": {"source": "a calculated one, made by putting other elements into a structure from the Materials Project or the Crystallography Open Database and relaxing it with the learned potential PET-OMat", "space_group": "Cmcm", "cell": {"a": 3.811, "b": 10.59, "c": 6.732}, "sites": [["Ce", "4c", 0, 0.4431, 0.25], ["Fe", "8f", 0, 0.1638, 0.0602], ["Si", "4c", 0, 0.7253, 0.25], ["C", "4a", 0, 0, 0]]}}, "values": {"formation_energy_eV_per_atom": -0.388, "energy_above_hull_meV_per_atom": 0, "cohesive_energy_eV_per_atom": 5.5, "band_gap_eV": 0.0, "states_at_fermi_level_per_eV_per_atom": 0.18, "unenhanced_sommerfeld_coefficient_mJ_per_K2_per_mol_of_atoms": 0.43, "density_g_per_cm3": 6.81, "volume_Å3_per_atom": 14.23, "magnetic_order": "antiferromagnetic", "kind_of_order_is_decided_in_this_method": true, "net_moment_μB_per_formula_unit": 0.0, "dimensions_of_bonding": 3, "is_polar": false, "nearest_neighbours_Å": {"Fe–C": 1.86, "Fe–Si": 2.41, "Ce–C": 2.61}, "neighbours": {"Ce": "4 C at 2.61 Å, 3 Si (1 at 3.01 and 2 at 3.04 Å), 10 Fe (4 at 3.14, 4 at 3.26 and 2 at 3.41 Å) and 4 Ce (2 at 3.68 and 2 at 3.70 Å)", "Fe": "1 C at 1.86 Å, 3 Si (2 at 2.41 and 1 at 2.43 Å), 3 Fe (2 at 2.70 and 1 at 2.76 Å) and 5 Ce (2 at 3.14, 2 at 3.26 and 1 at 3.41 Å)", "Si": "6 Fe (4 at 2.41 and 2 at 2.43 Å) and 3 Ce (1 at 3.01 and 2 at 3.04 Å)", "C": "2 Fe at 1.86 Å (180° apart) and 4 Ce at 2.61 Å [CFe₂Ce₄ octahedron]"}, "shortest_distances_of_other_pairs_Å": {"Si–Si": 3.7}, "lowest_mixture_of_other_formulas": [{"formula": "Ce2Fe2Si2C", "space_group": "C2/m", "share_of_atoms": 0.613, "formation_energy_eV_per_atom": -0.51, "structure_is_from": "the Materials Project"}, {"formula": "Fe8Si", "space_group": "C2/m", "share_of_atoms": 0.225, "formation_energy_eV_per_atom": -0.115, "structure_is_from": "our own calculations"}, {"formula": "CeFeC2", "space_group": "Cc", "share_of_atoms": 0.1, "formation_energy_eV_per_atom": -0.248, "structure_is_by_analogy": true}, {"formula": "C", "share_of_atoms": 0.062}], "energy_above_that_mixture_meV_per_atom": -25}, "notes_on_the_results": {"notes": ["The states at the Fermi level are averaged over about 0.1 eV. Its bands overlap so little that this average may be what gives it most of them, so they and the Sommerfeld coefficient are only rough.", "Through its 4 C, Ce shares edges with 4 Ce, and corners with 4 Ce (Ce–C–Ce 180°). That count leaves out Fe and Si.", "The formation energy is relative to fcc Ce, ferromagnetic bcc Fe, diamond Si and graphite.", "It has no gap, as the valence and conduction bands overlap, by at least 0.08 eV."]}, "run_times": {"relaxation_and_ground_state": ["The learned potential PET-OMat, first guess at the structure, which DFT may not use (10 atoms): 10 s on 4 vCPUs (AMD EPYC).", "r²SCAN single point (10 atoms, 72 k-points, spin-polarised): 44 s on 4 vCPUs (Intel Xeon).", "r²SCAN relaxation, 7 runs (spin-polarised): from 16 s (10 atoms, 300 k-points, 6 steps) to 79 s (20 atoms, 150 k-points, 8 steps) on 16 vCPUs (Intel Xeon), summing to 4.3 min.", "r²SCAN single point, 16 runs (10 atoms, light settings): from 13 s (240 k-points) to 43 s (240 k-points, spin-polarised) on 4 vCPUs (Intel Xeon), summing to 7.5 min.", "r²SCAN single point, 30 runs (spin-polarised): from 10 s to 1.9 min (both of those: 10 atoms, 240 k-points, light settings) on 16 vCPUs (Intel Xeon), summing to 12 min.", "r²SCAN single point with band energies, 3 runs (20 atoms, 300 k-points, spin-polarised): from 47 s (bands at 27 k-points) to 63 s (bands at 167 k-points) on 16 vCPUs (Intel Xeon), summing to 2.6 min.", "Together these used 5.7 vCPU-hours."]}}